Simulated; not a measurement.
{"formula": "Sr2TiO3F2", "space_group": "P4/nmm", "property": "band gap under pressure", "method": {"name": "r²SCAN, from cells of slightly less and more volume with the shape and atoms relaxed, at 0 K", "program": "dft", "known_error": "In our tests of r²SCAN on nine mostly stiff crystals without moments, the gap's dE/d ln V was on average 1.0 eV from the measured one and its dE/dP 7 meV per GPa, though a soft crystal's error per GPa can be many times that."}, "notes": ["The remaining notes are on the crystal's structure and ground state.", "The gap in r²SCAN is typically 20 to 30% too narrow, by our tests."], "values": {"gap_slope_with_pressure_meV_per_GPa": 28.1, "gap_slope_with_log_volume_eV": -2.74, "least_direct_gap_slope_with_log_volume_eV": -2.55, "hydrostatic_bulk_modulus_GPa": 97.7}, "structure": {"origin_choice": 2, "cell": {"a": 3.778, "c": 15.694}, "sites": [["Sr", "2c", 0.25, 0.25, 0.0967], ["Sr", "2c", 0.25, 0.25, 0.3966], ["Ti", "2c", 0.25, 0.25, 0.7372], ["O", "2c", 0.25, 0.25, 0.8484], ["O", "4f", 0.75, 0.25, 0.2948], ["F", "2a", 0.75, 0.25, 0], ["F", "2c", 0.25, 0.25, 0.5566]], "relaxed_in": "r²SCAN", "starting_structure": "a calculated one from the Materials Cloud three-dimensional crystals database, as copied in the data set Massive Atomic Diversity"}, "ground_state": {"method": "r²SCAN", "program": "dft", "energy_above_hull_meV_per_atom": 75, "band_gap_eV": 2.72, "magnetic_order": "none"}, "notes_on_the_results": {"notes": ["With 2% less and more volume (steps of 0.02 in ln V), and the shape and atoms relaxed, the pressure changes by +2.03 and −1.88 GPa, which is a bulk modulus of 97.7 GPa. Each 1% of volume changes a by 0.22% and c by 0.56%.", "The r²SCAN gap changes by +55 meV when squeezed and by −54 meV when stretched, so dE/d ln V is −2.74 eV and dE/dP is 28.1 meV per GPa.", "The least direct gap changes by +51 meV when squeezed and by −51 meV when stretched, so its dE/d ln V is −2.55 eV and its dE/dP is 26.1 meV per GPa."]}, "run_times": {"this_property": ["r²SCAN relaxation in a fixed cell, 7 runs (16 atoms, 196 k-points): from 9 s (3 steps) to 16 s (5 steps) on 16 vCPUs (AMD EPYC), summing to 76 s.", "r²SCAN single point with band energies, 3 runs (16 atoms, 36 k-points, bands at 39 k-points): 13 to 16 s each on 4 vCPUs (AMD EPYC), summing to 44 s.", "Together these used 23 vCPU-minutes."]}}